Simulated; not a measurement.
{"formula": "Cd2SiO4", "space_group": "Fddd", "property": "large polarons", "method": {"name": "r²SCAN, by Fröhlich's model and Feynman's solution of it, from the band masses, the Born charges and the vibrations at Γ", "program": "dft", "known_error": "In our tests on six simple semiconductors and halides, the electrons' coupling lay within 20% of the value that follows from measurements in five (listed by Devreese, arXiv:cond-mat/0004497) and was half of it in CuCl (whose measured phonon we took from memory), and holes, edges of d or f bands and compounds of Pb, Bi or Po weren't tested."}, "notes": ["Masses are in electron masses, at the polar phonons' energy from each band edge, and α is the Fröhlich coupling. The model leaves out short-range forces, which can trap a carrier whatever its α.", "Here k is in the reciprocal vectors of the cell that is given.", "The remaining notes are on the crystal's structure and ground state.", "The gap of an oxide of Zn, Cd, In or tetravalent Sn in r²SCAN is often half the real one."], "structure": {"origin_choice": 2, "cell": {"a": 6.013, "b": 9.815, "c": 11.871}, "sites": [["Cd", "16f", 0.125, 0.4407, 0.125], ["Si", "8a", 0.125, 0.125, 0.125], ["O", "32h", 0.0306, 0.2709, 0.4488]], "relaxed_in": "r²SCAN", "starting_structure": "a calculated one from the Materials Project"}, "values": {"electron_frohlich_coupling": 1.68, "electron_polaron_binding_meV": 90, "electron_polaron_mass_m_e": 0.44, "hole_frohlich_coupling": 4.26, "hole_polaron_binding_meV": 240, "hole_polaron_mass_m_e": 8.4, "mean_longitudinal_polar_phonon_meV": 53}, "ground_state": {"method": "r²SCAN", "program": "dft", "energy_above_hull_meV_per_atom": 0, "magnetic_order": "none"}, "notes_on_the_results": {"notes": ["ε∞ is 3.67 and ε₀ is 10.8, and 1/ε∞ − 1/ε₀, as a mean over directions, is 0.177. The longitudinal polar modes that screen most lie between 29 and 119 meV. One mean stands for them only roughly.", "Electrons, at Γ: the conductivity mass is 0.32, and α uses ⟨√m⟩² = 0.32. Summed over the polar modes, α is 1.68, and with a mean phonon of 53 meV the length √(ħ/2mω) is 15.1 Å. The polaron is bound by 90.3 meV, and its mass is 0.44.", "Holes, at a point near k = (0, 0, 0.67): the conductivity mass is 2.9, and α uses ⟨√m⟩² = 2.1. Summed over the polar modes, α is 4.26, and with a mean phonon of 53 meV the length √(ħ/2mω) is 5.9 Å. The polaron is bound by 240 meV, and its mass is 8.4. So heavy a carrier, with so short a length, may really be a small polaron, which this model doesn't describe. Another valley at a point near k = (0.59, 0, 0), 0.08 eV further from the gap, is left out.", "Each band within 0.12 eV of an edge is calculated out to 0.4 Å⁻¹ from it, and interpolated smoothly between the calculated directions. The conductivity mass is from the carriers' mean squared speed in those bands, by Boltzmann's weights. Their kT is set to two fifths of the phonons' energy, so that a parabolic band's current would be carried at that energy.", "For the coupling and the range of masses, a band is taken as a parabola in each direction, which understates α and the polaron's mass where it flattens further out. Where it doesn't reach the phonons' energy, the parabola is fitted where it comes nearest to that, and is rough. In the coupling, a split-off band counts by its Boltzmann factor at 300 K, or is left out if it's over 0.04 eV away and flat in some direction. A polaron's mass is the conductivity mass times the factor that Feynman's whole solution gives for the ellipsoid that best fits its band."]}, "run_times": {"this_property": ["r²SCAN DFPT Γ-point phonons, permittivity and Born charges with their ground state (14 atoms, 96 k-points, further k-points of its own for the field's response): 92 s on 4 vCPUs (AMD EPYC 9R45).", "r²SCAN single point with band energies, 5 runs (14 atoms, 63 k-points): from 7 s (bands at 1 k-point) to 12 s (bands at 56 k-points) on 4 vCPUs (AMD EPYC), summing to 42 s.", "r²SCAN single point with band energies (14 atoms, 63 k-points, bands at 106 k-points): 10 s on 16 vCPUs (AMD EPYC).", "Together these used 12 vCPU-minutes."]}}